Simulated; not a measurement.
{"formula": "Zr2Au2In", "space_group": "P4/mbm", "property": "plasma frequency and Fermi velocity", "method": {"name": "r²SCAN", "program": "The DFT code and BoltzTraP2 26.3.1", "known_error": "In our tests on 28 metals, its plasma frequencies missed the measured ones by 13% in the median and were mostly too high, most of all in the magnets Fe and FeSn, at 1.7 and 2.6 times the measured."}, "notes": ["BoltzTraP2 interpolated the bands from 672 irreducible k-points. The sums over the Fermi surface are at 300 K, without spin–orbit coupling. The plasma frequency is Drude's, unscreened. All electrons are taken to have one mean free path λ, which isn't calculated. Correlations that make electrons heavier are left out.", "The remaining notes are on the crystal's structure and ground state.", "A real form can lie above another if it is made at high pressure or temperature. DFT can also misrank two forms, as r²SCAN puts rutile above anatase, and hcp Co above bcc."], "structure": {"cell": {"a": 7.482, "c": 3.681}, "sites": [["Zr", "4g", 0.1715, 0.6715, 0], ["Au", "4h", 0.3704, 0.8704, 0.5], ["In", "2b", 0, 0, 0.5]], "relaxed_in": "r²SCAN", "starting_structure": "a calculated one from the Materials Project"}, "values": {"plasma_frequency_eV": 3.38, "rms_fermi_velocity_1e5_m_per_s": 4.23, "resistivity_times_mean_free_path_1e-16_ohm_m2": 19.6, "lowest_plasma_frequency_eV": 2.83, "highest_plasma_frequency_eV": 4.28, "resistivity_times_mean_free_path_along_best_axis_1e-16_ohm_m2": 12.0, "resistivity_times_mean_free_path_along_worst_axis_1e-16_ohm_m2": 28.9}, "ground_state": {"method": "r²SCAN", "program": "dft", "energy_above_hull_meV_per_atom": 45, "magnetic_order": "none"}, "notes_on_the_results": {"notes": ["The plasma frequency is 2.83 eV in the ab plane and 4.28 along c, with a root mean square of 3.38.", "The resistivity times λ is 28.9 × 10⁻¹⁶ Ω m² in the ab plane and 12.0 along c, with a harmonic mean of 19.6.", "The remaining notes are on the crystal's structure and ground state.", "The crystal lies 45 meV per atom above another structure of this formula, one from the Materials Project in space group P4_2/mnm."]}, "run_times": {"this_property": ["r²SCAN single point with band energies (10 atoms, 216 k-points, bands at 48 k-points): 15 s on 4 vCPUs (AMD EPYC).", "r²SCAN single point with band energies, 6 runs (10 atoms, 216 k-points): from 11 s (bands at 110 k-points) to 22 s (bands at 672 k-points) on 16 vCPUs (AMD EPYC), summing to 97 s.", "BoltzTraP2, band interpolation and Boltzmann transport, 4 runs (10 atoms, 7 bands): from 4 s (110 irreducible k-points) to 7 s (672 irreducible k-points) on 4 vCPUs (AMD EPYC), summing to 21 s.", "Together these used 28 vCPU-minutes."]}}